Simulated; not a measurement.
{"material": "amorphous SiO₂/largely crystalline HfO₂ with an oxide layer of 75% Ca and 25% Mg", "family": "dipole layers between amorphous silica and largely crystalline hafnia", "design": {"dopant": "Ca", "codopant": "Mg", "share": 25}, "added_cations_1e14_per_cm2": {"Ca": 5.44, "Mg": 1.81}, "method": "Learned potentials made this structure. NEP89 quenched the two films, and PET-MAD relaxed them, and then, with every mass set to 25 u, melted the middle of the stack at 5000 K, held it at 3200 K for 4.5 ps, cooled it to 1400 K in 9 ps and then to 100 K, and relaxed it. r²SCAN at 500 eV (PAW, Γ point, dipole correction) then relaxed it for up to 12 steps, towards 0.12 eV/Å. Atoms tagged 0 stayed where the potentials put them, and those tagged 2 moved as one body. The undoped stacks' and crystalline oxides' values were calculated beforehand in the DFT code, with the same PAW files. A threshold shift is the vacuum step of a blank, which is the same stack with a layer of HfO₂, less this stack's.", "check_against_measurements": "This method missed its check: for six elements, differences between mean shifts were 0.32 V off, where 0.25 was allowed and predicting no change gives 0.44. That supports a large change's direction, and not its size. The other quantities are unchecked. No measured shift was compared for Ca.", "limits": "There is no silicon channel, gate metal or fixed charge, and the layer was put at the interface by hand. The potentials have no explicit long-range electrostatics. PET-MAD's energies favour large dipoles more than r²SCAN's do, so it probably exaggerates differences between layers. The slab's free faces can set its gap. The melt's height is fixed by an assumed volume for each oxide, which the added thickness mostly repeats.", "note": "This is one small glass. Its step scatters from glass to glass by 0.6 to 1.2 V, depending on the layer, so only the mean of many is a prediction. A state's shares are as the DFT code divides it among the atoms, and another division would give other shares.", "zero_of_the_shifts": "The blank only adds HfO₂ to HfO₂, which should shift nothing, yet its vacuum step lies 0.26 ± 0.05 V from that of the stack with no layer, for an unknown cause. So the zero of these shifts is unsure by about that much, and those from the blank were mostly more negative than the measured ones.", "threshold_shift_of_all_cells_V": {"mean": -0.756, "standard_error": 0.079, "cells": 127, "mean_from_the_stack_with_no_layer": -0.495}, "r2SCAN": {"vacuum_step_hafnia_less_silica_eV": -0.215, "slab_gap_eV": 4.239, "highest_filled_state_shares": {"O": 0.95, "Si": 0.02, "Hf": 0.02, "Ca": 0.02, "Mg": 0.0}, "lowest_empty_state_shares": {"O": 0.67, "Si": 0.17, "Hf": 0.07, "Ca": 0.08, "Mg": 0.01}, "threshold_shift_V": -1.199, "largest_force_left_eV_per_angstrom": 1.748, "dopants": {"Ca": {"effective_coordination_number": 4.72, "oxygen_bond_angstrom": 2.345, "share_of_its_oxygens_on_Si": 0.72, "share_of_its_oxygens_on_Hf": 0.56}, "Mg": {"effective_coordination_number": 4.13, "oxygen_bond_angstrom": 1.97, "share_of_its_oxygens_on_Si": 0.67, "share_of_its_oxygens_on_Hf": 0.67}}, "Si_O_Si_bridges": 38, "oxygens_on_one_Si": 20, "O_O_bonds": 0}, "structure_from_the_learned_potentials": {"cell_angstrom": [10.5, 10.5, 28.0], "elements": "O O O O O Si Si O Si Si Si O Si Si O O O Si O Si Si O O Si Si Si O O O O O Si O O O O O O O O Si O O O Si O O O O O O O O Si O O O Si Si O Si Si Si O Si O Si O O O O O Hf O O O Hf O Hf O O O O O O O Hf O O O Hf Hf O O O O Hf O O O O O O Hf Hf O Hf O Hf O O Hf O O Hf Hf O O Hf O Hf O Hf O Hf O Hf O O Hf O Hf O O Hf O O O O O O O Hf Hf O O O Ca O O Ca O Mg Ca Ca O Ca Mg Ca O", "tags": "1010110000001111001011010011000100110011101000010101110010110100101101102112222212121122122122212121111111122221112221122112111222121212212112111111111111111111", "positions_angstrom": [[9.372, 7.286, 9.939], [6.463, 9.793, 5.083], [8.461, 5.955, 12.121], [7.145, 3.904, 5.463], [3.85, 9.865, 15.533], [9.337, 0.732, 8.823], [5.062, 9.721, 5.921], [4.737, 3.018, 6.007], [2.286, 0.317, 6.0], [1.471, 7.931, 7.269], [6.609, 5.971, 8.356], [3.157, 4.156, 7.737], [0.966, 2.604, 14.711], [8.537, 6.04, 10.567], [1.151, 8.16, 8.855], [1.048, 3.68, 15.952], [5.326, 6.929, 7.981], [5.747, 4.28, 6.198], [2.306, 1.654, 14.727], [3.699, 2.698, 7.196], [0.014, 8.453, 9.969], [5.019, 2.568, 10.951], [3.79, 0.089, 5.364], [3.612, 0.962, 15.367], [8.681, 3.822, 6.031], [6.807, 9.943, 8.35], [9.833, 9.942, 9.662], [2.424, 9.952, 12.7], [4.597, 8.189, 5.811], [6.177, 4.528, 7.749], [0.676, 4.201, 8.375], [3.874, 2.005, 9.99], [8.748, 3.639, 7.651], [8.982, 10.395, 5.143], [10.233, 1.679, 15.291], [6.974, 5.963, 9.928], [1.889, 9.407, 6.712], [8.011, 6.479, 7.635], [9.726, 2.143, 9.565], [7.683, 0.844, 8.724], [2.195, 4.278, 9.065], [4.516, 2.015, 8.415], [7.853, 7.397, 14.543], [9.978, 0.842, 7.36], [9.97, 1.032, 5.744], [5.452, 10.163, 7.46], [8.366, 7.775, 5.32], [2.493, 2.879, 9.88], [2.732, 6.909, 7.017], [0.679, 8.486, 11.432], [0.962, 0.732, 5.136], [5.18, 10.324, 12.388], [3.417, 0.517, 10.46], [1.251, 8.776, 12.97], [9.45, 2.54, 5.384], [2.49, 1.681, 6.874], [4.906, 1.626, 14.688], [7.912, 9.303, 5.662], [3.717, 9.973, 11.671], [6.607, 9.195, 9.732], [9.066, 6.73, 6.375], [7.27, 3.753, 15.632], [4.341, 6.862, 6.672], [4.889, 5.607, 5.767], [6.569, 6.456, 14.249], [9.337, 5.275, 5.693], [9.785, 3.646, 8.899], [3.988, 8.478, 11.132], [0.046, 7.358, 6.705], [2.387, 5.533, 9.973], [9.102, 4.542, 10.07], [7.828, 9.237, 7.295], [9.55, 9.481, 21.377], [1.529, 9.438, 19.176], [6.132, 3.918, 16.782], [0.163, 0.731, 21.098], [6.881, 7.73, 22.468], [5.73, 2.481, 22.908], [4.29, 2.479, 21.388], [2.922, 9.472, 22.85], [9.189, 7.917, 17.036], [0.478, 5.981, 22.914], [10.385, 4.262, 18.167], [5.73, 5.984, 22.908], [6.508, 9.181, 16.07], [8.878, 2.321, 18.907], [6.882, 4.231, 22.474], [2.921, 5.975, 22.862], [3.69, 1.171, 17.051], [0.163, 4.229, 21.101], [9.547, 2.481, 21.38], [2.738, 7.752, 18.72], [2.885, 0.729, 20.903], [5.41, 4.229, 21.092], [2.922, 2.471, 22.867], [6.724, 9.185, 18.72], [9.549, 5.981, 21.376], [6.196, 1.056, 17.843], [0.478, 2.478, 22.917], [0.052, 9.341, 13.897], [0.426, 3.029, 13.264], [4.272, 7.723, 17.324], [7.202, 4.91, 14.427], [5.137, 9.799, 17.355], [2.461, 4.245, 18.881], [1.501, 8.013, 17.009], [0.182, 9.379, 17.668], [5.412, 7.727, 21.082], [4.293, 5.977, 21.387], [2.888, 7.717, 20.902], [8.169, 2.484, 22.846], [8.047, 7.673, 18.744], [9.302, 6.127, 19.309], [4.161, 5.993, 19.28], [1.63, 7.726, 22.487], [1.628, 4.226, 22.493], [8.138, 4.231, 20.889], [1.658, 6.056, 18.703], [6.422, 1.234, 13.347], [8.138, 0.735, 20.888], [6.879, 0.731, 22.471], [3.686, 4.334, 17.317], [2.544, 0.816, 18.818], [8.169, 9.481, 22.838], [5.114, 5.777, 17.415], [5.46, 6.378, 15.478], [7.868, 0.458, 18.688], [2.886, 4.218, 20.909], [0.479, 9.478, 22.915], [4.295, 9.477, 21.38], [4.028, 9.665, 19.115], [1.63, 0.727, 22.489], [3.952, 2.481, 19.314], [0.166, 7.731, 21.093], [8.489, 4.405, 18.632], [5.73, 9.481, 22.901], [8.17, 5.985, 22.84], [9.312, 9.395, 19.274], [8.14, 7.729, 20.886], [5.69, 7.0, 12.982], [6.987, 5.971, 18.261], [5.408, 0.731, 21.086], [10.394, 2.401, 17.231], [8.262, 9.131, 15.337], [8.621, 3.931, 16.56], [1.4, 2.507, 18.843], [8.934, 0.081, 17.009], [0.346, 6.006, 16.815], [1.038, 0.646, 17.353], [7.783, 10.362, 13.823], [9.744, 0.846, 13.168], [7.415, 2.451, 14.733], [4.924, 2.606, 17.583], [8.839, 3.965, 12.968], [3.78, 7.824, 14.892], [7.714, 2.122, 12.075], [6.952, 2.719, 10.033], [5.937, 8.474, 11.431], [3.188, 6.531, 11.652], [2.064, 7.455, 13.454]]}, "structure_after_r2SCAN": {"cell_angstrom": [10.5, 10.5, 28.0], "elements": "O O O O O Si Si O Si Si Si O Si Si O O O Si O Si Si O O Si Si Si O O O O O Si O O O O O O O O Si O O O Si O O O O O O O O Si O O O Si Si O Si Si Si O Si O Si O O O O O Hf O O O Hf O Hf O O O O O O O Hf O O O Hf Hf O O O O Hf O O O O O O Hf Hf O Hf O Hf O O Hf O O Hf Hf O O Hf O Hf O Hf O Hf O Hf O O Hf O Hf O O Hf O O O O O O O Hf Hf O O O Ca O O Ca O Mg Ca Ca O Ca Mg Ca O", "tags": "1010110000001111001011010011000100110011101000010101110010110100101101102112222212121122122122212121111111122221112221122112111222121212212112111111111111111111", "positions_angstrom": [[9.26, 7.364, 9.707], [6.463, 9.793, 5.083], [8.664, 6.182, 12.045], [7.145, 3.904, 5.463], [4.146, 10.746, 14.963], [9.301, 0.782, 8.804], [5.062, 9.721, 5.921], [4.737, 3.018, 6.007], [2.286, 0.317, 6.0], [1.471, 7.931, 7.269], [6.609, 5.971, 8.356], [3.157, 4.156, 7.737], [0.78, 3.009, 13.844], [8.551, 6.122, 10.499], [1.111, 8.24, 8.82], [0.902, 4.145, 15.029], [5.326, 6.929, 7.981], [5.747, 4.28, 6.198], [1.914, 1.823, 14.014], [3.699, 2.698, 7.196], [-0.09, 8.481, 9.857], [5.045, 2.342, 10.913], [3.79, 0.089, 5.364], [3.406, 1.707, 14.697], [8.681, 3.822, 6.031], [6.807, 9.943, 8.35], [9.778, 10.016, 9.685], [2.066, 9.946, 12.648], [4.597, 8.189, 5.811], [6.177, 4.528, 7.749], [0.676, 4.201, 8.375], [3.788, 1.997, 9.961], [8.748, 3.639, 7.651], [8.982, 10.395, 5.143], [9.827, 2.384, 14.349], [6.974, 5.914, 9.913], [1.889, 9.407, 6.712], [8.011, 6.479, 7.635], [9.703, 2.169, 9.57], [7.65, 0.872, 8.691], [2.193, 4.376, 9.045], [4.516, 2.015, 8.415], [7.173, 7.931, 13.705], [9.978, 0.842, 7.36], [9.97, 1.032, 5.744], [5.452, 10.163, 7.46], [8.366, 7.775, 5.32], [2.578, 3.06, 9.942], [2.732, 6.909, 7.017], [0.515, 8.369, 11.337], [0.962, 0.732, 5.136], [4.789, 10.372, 12.229], [3.049, 0.628, 10.377], [0.776, 8.886, 12.865], [9.45, 2.54, 5.384], [2.49, 1.681, 6.874], [4.375, 2.543, 13.722], [7.912, 9.303, 5.662], [3.333, 10.036, 11.554], [6.559, 9.207, 9.707], [9.066, 6.73, 6.375], [6.841, 4.243, 15.093], [4.341, 6.862, 6.672], [4.889, 5.607, 5.767], [6.005, 6.799, 13.592], [9.337, 5.275, 5.693], [9.787, 3.682, 8.918], [3.525, 8.583, 10.927], [0.046, 7.358, 6.705], [2.383, 5.707, 9.825], [9.102, 4.635, 10.0], [7.828, 9.237, 7.295], [9.225, 10.408, 20.61], [1.246, 10.367, 18.431], [5.923, 4.673, 16.351], [-0.162, 1.658, 20.33], [6.556, 8.657, 21.701], [5.405, 3.407, 22.14], [3.966, 3.406, 20.62], [2.597, 10.399, 22.082], [9.196, 8.723, 16.223], [0.153, 6.908, 22.146], [10.107, 5.236, 17.101], [5.406, 6.911, 22.14], [6.728, 9.358, 16.168], [8.66, 3.312, 18.273], [6.557, 5.158, 21.706], [2.596, 6.902, 22.094], [3.342, 2.121, 16.285], [-0.162, 5.156, 20.333], [9.222, 3.408, 20.613], [2.46, 8.68, 18.003], [2.56, 1.656, 20.135], [5.085, 5.156, 20.324], [2.597, 3.398, 22.099], [6.499, 10.231, 18.403], [9.224, 6.908, 20.609], [5.946, 1.887, 17.092], [0.153, 3.405, 22.15], [-0.544, 9.602, 13.496], [0.397, 3.413, 12.353], [4.102, 8.57, 16.739], [6.696, 5.349, 13.891], [5.131, 10.51, 16.895], [2.131, 5.157, 18.108], [1.463, 9.084, 16.18], [-0.059, 10.327, 16.908], [5.087, 8.654, 20.315], [3.968, 6.904, 20.62], [2.563, 8.644, 20.134], [7.844, 3.411, 22.078], [7.714, 8.653, 17.852], [8.968, 7.08, 18.529], [3.831, 6.834, 18.54], [1.305, 8.653, 21.719], [1.304, 5.153, 21.726], [7.813, 5.158, 20.121], [1.384, 7.003, 17.825], [5.999, 1.716, 12.774], [7.813, 1.662, 20.121], [6.554, 1.658, 21.703], [3.39, 5.185, 16.57], [2.237, 1.768, 18.04], [7.844, 10.408, 22.071], [4.84, 6.593, 16.762], [4.865, 7.039, 14.739], [7.661, 1.439, 18.036], [2.561, 5.145, 20.142], [0.154, 10.405, 22.147], [3.97, 10.404, 20.612], [3.749, 10.575, 18.366], [1.306, 1.654, 21.721], [3.605, 3.387, 18.567], [-0.159, 8.658, 20.325], [8.281, 5.338, 17.821], [5.405, 10.408, 22.133], [7.845, 6.911, 22.073], [9.053, 10.273, 18.482], [7.815, 8.655, 20.118], [5.282, 6.926, 12.176], [6.726, 6.841, 17.466], [5.083, 1.658, 20.318], [10.088, 3.213, 16.372], [8.034, 9.423, 14.594], [8.317, 4.432, 15.746], [1.056, 3.434, 18.05], [8.802, 1.178, 16.426], [0.368, 6.993, 15.783], [0.832, 1.548, 16.532], [7.396, 10.843, 13.366], [9.352, 1.208, 12.438], [6.826, 2.874, 14.294], [4.601, 3.421, 16.929], [8.738, 4.173, 12.929], [3.222, 8.772, 14.64], [7.569, 2.51, 11.717], [6.831, 2.952, 9.707], [5.509, 8.597, 11.178], [2.876, 6.617, 11.687], [1.409, 7.649, 13.69]]}, "run_times": ["melt and quench of 2 cells with the learned potential PET-MAD, 64 runs (160 atoms): 1,933 to 5,438 s each on 4 vCPUs (AMD EPYC, Intel Xeon).", "r²SCAN relaxation, 127 runs (160 atoms): 93 to 488 s each on 16 vCPUs (AMD EPYC, Intel Xeon).", "HSE06 single point, 4 runs (160 atoms): 426 to 916 s each on 16 vCPUs (AMD EPYC, Intel Xeon)."]}